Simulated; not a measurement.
{"formula": "K2SnCl4F2", "space_group": "C2/m", "property": "band gap", "method": {"name": "HSE06, without phonons or spin–orbit coupling, but for the values that name the coupling", "program": "dft"}, "notes": ["The change that spin–orbit coupling makes to the gap is from HSE06 made self-consistent with it.", "If this is a halide perovskite, its gap with the coupling is far too narrow: in our tests by 0.5 eV with germanium, and in static cubic cells by 1.1 to 2.1 with tin and 1.5 with lead."], "caution": "The crystal's structure or ground state is in some doubt; see the notes after the results.", "structure": {"cell": {"a": 8.99, "b": 9.713, "c": 6.525, "beta": 131.46}, "sites": [["K", "4g", 0, 0.2096, 0], ["Sn", "2c", 0, 0, 0.5], ["Cl", "4h", 0, 0.2507, 0.5], ["Cl", "4i", 0.2971, 0, 0.9802], ["F", "4i", 0.1494, 0, 0.3732]], "relaxed_in": "r²SCAN+rVV10", "starting_structure": "a calculated one, made by putting other elements into a structure from the Materials Project or the Crystallography Open Database and relaxing it with the learned potential PET-OMat"}, "values": {"band_gap_eV": 4.69, "gap_type": "direct", "valence_top_at": "Γ", "conduction_bottom_at": "Γ", "least_direct_gap_eV": 4.69, "band_gap_with_spin_orbit_eV": 4.69, "least_direct_gap_with_spin_orbit_eV": 4.69}, "ground_state": {"method": "r²SCAN+rVV10", "program": "dft", "energy_above_hull_meV_per_atom": 16, "band_gap_eV": 3.8, "band_gap_with_spin_orbit_eV": 3.8, "magnetic_order": "none"}, "notes_on_the_results": {"notes": ["The remaining notes are on the crystal's structure and ground state.", "The crystal's relaxation moved far from the starting structure."], "on_the_method": {"known_error": "In our tests on ten ionic halides to which it gave 4 to 6 eV, HSE06 was 1.1 to 2.6 eV narrower than the measured band gap."}}, "run_times": {"this_property": ["HSE06 single point with band energies (9 atoms, 3×3×3 k-mesh, bands at 4 k-points): 9 s on 16 vCPUs (AMD EPYC).", "HSE06 single point (9 atoms, 16 k-points): 6 s on 16 vCPUs (AMD EPYC).", "HSE06+SOC single point (9 atoms, 16 k-points): 24 s on 16 vCPUs (AMD EPYC).", "Together these used 10 vCPU-minutes."]}}